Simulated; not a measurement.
{"formula": "Ba5V3O12F", "space_group": "P6_3/m", "property": "point defect", "of": {"defect": "interstitial H"}, "method": {"name": "HSE06 supercell at one k-point, with the atoms held where r²SCAN left them after a search in PBEsol, and corrected for its size", "program": "VASP 6.6.1, with our DFT code for the band gap and the permittivities, and pydefect 0.10.1 for the correction", "known_error": "Hydrogen's levels were 0.09 eV from measured ones on average in eight semiconductors, though in wide gaps it came out deep where a shallow state is also seen."}, "notes": ["Charges from +1 to −1 were calculated, in a supercell of 84 atoms whose images lie 10.4 Å apart. There, at one mean-value k-point, away from Γ, VASP relaxed eleven defect structures with PBEsol, and then, with r²SCAN, the best at each charge that the defect held. A relaxation stops, often at its first step in the second functional, once it is predicted to gain under 4 meV more in the first or 8 meV in the second, and that gain is counted. One that runs out of steps may have up to 50 meV left. The size correction (after Kumagai and Oba) uses a static permittivity of 10.0 to 10.6 by axis.", "Only its likeliest places were calculated, so a lower one may have been missed. Only the nearest neighbours are listed, so longer bonds may be left out.", "In such a compound of V, HSE06's gap may be too wide as well as too narrow, and the levels' depths err with it.", "The remaining notes are on the crystal's structure and ground state.", "In our tests on thirteen oxides of pentavalent V, the gap in r²SCAN was from 13% narrower than the measured one to 30% wider, and more often wider."], "structure": {"cell": {"a": 10.448, "c": 7.871}, "sites": [["Ba", "4f", "1/3", "2/3", 0.0006], ["Ba", "6h", 0.0151, 0.2552, 0.25], ["V", "6h", 0.4015, 0.3677, 0.25], ["O", "6h", 0.1549, 0.6739, 0.25], ["O", "6h", 0.5339, 0.1249, 0.25], ["O", "12i", 0.0918, 0.3466, 0.5765], ["F", "2a", 0, 0, 0.25]], "relaxed_in": "r²SCAN", "starting_structure": "a calculated one from the Materials Cloud three-dimensional crystals database, as copied in the data set Massive Atomic Diversity"}, "values": {"host_band_gap_eV": 5.68, "stable_charges": [1, -1], "transition_levels": [{"charges": "+1/-1", "above_valence_band_eV": 3.89, "below_conduction_band_eV": 1.8}]}, "ground_state": {"method": "r²SCAN", "program": "our DFT code", "energy_above_hull_meV_per_atom": 0, "magnetic_order": "none"}, "notes_on_the_results": {"notes": ["VASP then ran HSE06 on three of the defect's structures and on the perfect cell, with the atoms held. Those are the states that were stable in r²SCAN or might become so, and the hybrid hasn't tested any other charge. The valence-band top is the perfect cell's highest level, moved by r²SCAN's step from its k-point to the true top, and the gap of 5.7 eV is HSE06's by our DFT code.", "As the Fermi level rises through the gap, the defect's charge goes from +1 to −1. (+1/−1) lies 3.89 eV above the valence-band top and 1.80 eV below the conduction-band bottom. It takes more than one electron at once (negative U), and there the charge 0 lies 1.29 eV higher.", "Counting from the valence-band top, the study from r²SCAN's energies, in the same gap, has (+1/−1) at 3.70 eV.", "At a charge of +1, it has 2 F at 1.13 to 1.16 Å, and 2 F atoms have moved 0.8 Å towards it. At a charge of −1, it has 2 F at 2.95 Å, 6 Ba at 3.06 to 3.14 Å and 6 O at 3.31 to 3.36 Å, and 2 F atoms have moved 1.0 Å away from it."]}, "run_times": {"this_property": ["Our DFT code, r²SCAN single point (42 atoms, 3×3×3 k-mesh): 34 s on 4 vCPUs (Intel Xeon).", "Our DFT code, HSE06 single point with band energies (42 atoms, 12 k-points, bands at 2 k-points): 5.6 min on 16 vCPUs (Intel Xeon).", "Our DFT code, r²SCAN single point with band energies (42 atoms, 36 k-points, bands at 4 k-points): 8 s on 16 vCPUs (AMD EPYC).", "Our DFT code, r²SCAN DFPT Γ-point phonons, permittivity and Born charges with their ground state (42 atoms, 3×3×3 k-mesh, further k-points of its own for the field's response): 3.0 min on 16 vCPUs (AMD EPYC).", "pydefect, finite-size charge corrections, 13 runs: 2 to 3 s each on 4 vCPUs, summing to 29 s.", "Its runs, timed or not, include those on the perfect crystal, and the semilocal search for the defect's structures."]}}